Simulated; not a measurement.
{"formula": "Ho", "space_group": "Fm-3m", "property": "plasma frequency and Fermi velocity", "method": {"name": "r²SCAN", "program": "Our DFT code and BoltzTraP2 26.3.1", "known_error": "In our tests on 28 metals, its plasma frequencies missed the measured ones by 13% in the median and were mostly too high, most of all in the magnets Fe and FeSn, at 1.7 and 2.6 times the measured."}, "notes": ["BoltzTraP2 interpolated the bands from 220 irreducible k-points. The sums over the Fermi surface are at 300 K, without spin–orbit coupling. The plasma frequency is Drude's, unscreened. All electrons are taken to have one mean free path λ, which isn't calculated. Correlations that make electrons heavier are left out.", "The remaining notes are on the crystal's structure and ground state.", "Ho is calculated as trivalent, with its 4f electrons held in the core, so their moment and levels are left out. Its PAW file is pslibrary's, regenerated with an added f projector that was set by agreement with VASP."], "structure": {"cell": {"a": 4.981}, "sites": [["Ho", "4a", 0, 0, 0]], "relaxed_in": "r²SCAN", "starting_structure": "a calculated one from the Materials Project"}, "values": {"plasma_frequency_eV": 4.47, "rms_fermi_velocity_1e5_m_per_s": 4.16, "resistivity_times_mean_free_path_1e-16_ohm_m2": 10.4}, "ground_state": {"method": "r²SCAN", "program": "our DFT code", "energy_above_hull_meV_per_atom": 39, "magnetic_order_without_4f_moments": "none"}, "notes_on_the_results": {"notes": ["On their own k-mesh, these sums have 1.37 states per eV and atom at the Fermi level.", "The remaining notes are on the crystal's structure and ground state.", "Another structure of this formula, a measured one (COD 9010994) in space group P6_3/mmc, lies 38 meV per atom below the crystal."]}, "run_times": {"this_property": ["Our DFT code, r²SCAN single point with band energies, 3 runs (1 atom, 11×11×11 k-mesh): from 5 s (bands at 84 k-points) to 6 s (bands at 320 k-points) on 4 vCPUs (AMD EPYC), summing to 16 s.", "BoltzTraP2, band interpolation and Boltzmann transport, 2 runs (1 atom, 2 bands): 4 s (84 irreducible k-points) and 5 s (220 irreducible k-points) on 4 vCPUs (AMD EPYC).", "Together these used 1.7 vCPU-minutes."]}}